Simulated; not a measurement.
{"formula": "HgCd7Te8", "space_group": "F-43m", "property": "point defect", "of": {"defect": "Li on Hg's site"}, "method": {"name": "r²SCAN+rVV10 supercell at one k-point, searched from several starting structures in PBEsol, corrected for its size, and set against HSE06's band edges, with the energies of the states that are stable or nearly so from a larger supercell of 128 atoms", "program": "VASP 6.6.1, with our DFT code for the band edges and the permittivity, and pydefect 0.10.1 for the correction", "known_error": "Twenty-four acceptors' levels were 0.26 eV from measured ones on average, and mostly too deep; formation energies were 0.5 eV off for Schottky and Frenkel pairs, nearly all in halides, and a like calculation of neutral oxygen vacancies was 0.8 eV off; those tests had no larger supercell, with which 21 acceptors' error fell from 0.22 to 0.16 eV."}, "notes": ["Charges from +1 to −1 were calculated, in a supercell of 64 atoms whose images lie 13.0 Å apart. There, at one mean-value k-point, away from Γ, VASP relaxed ten defect structures with PBEsol, and then, with r²SCAN+rVV10, the best at each charge that the defect held. A relaxation stops, often at its first step in the second functional, once it is predicted to gain under 4 meV more in the first or 8 meV in the second, and that gain is counted. One that runs out of steps may have up to 50 meV left. The size correction (after Kumagai and Oba) uses a static permittivity of 11.7.", "Only the nearest neighbours are listed, so longer bonds may be left out.", "The remaining notes are on the crystal's structure and ground state.", "Without spin–orbit coupling, a narrow gap in r²SCAN+rVV10 of a compound of Sb, Te, Hg or Tl can be too wide as well as too narrow.", "With spin–orbit coupling a gap in r²SCAN+rVV10 is usually too narrow, so it needn't be nearer the real one than the gap without."], "caution": "The crystal's structure or ground state is in some doubt; see the notes after the results.", "structure": {"cell": {"a": 13.037}, "sites": [["Hg", "4a", 0, 0, 0], ["Cd", "4b", 0.5, 0.5, 0.5], ["Cd", "24g", 0.0003, 0.25, 0.25], ["Te", "16e", 0.375, 0.375, 0.375], ["Te", "16e", 0.8747, 0.8747, 0.8747]], "relaxed_in": "r²SCAN+rVV10", "starting_structure": "an ordered model of a disordered alloy, made by putting other elements into a structure from the Materials Project or the Crystallography Open Database and relaxing it with the learned potential PET-OMat"}, "values": {"host_band_gap_eV": 1.28, "stable_charges": [0, -1], "transition_levels": [{"charges": "0/-1", "above_valence_band_eV": 0.06, "below_conduction_band_eV": 1.22, "kind": "shallow acceptor"}], "formation_energy_with_fermi_level_at_valence_band_top_eV": {"+1": 1.27, "0": 0.82, "-1": 0.88}, "formation_energy_with_fermi_level_in_mid_gap_eV": 0.24, "growth_for_these_energies": {"favours_the_defect": "most", "chemical_potentials_from_elements_at_0_K_eV": {"Li": -1.77, "Hg": -0.32}, "in_equilibrium_with": ["elemental Te", "solid HgTe from the Materials Project", "solid Li₂Te from the Materials Project"]}}, "ground_state": {"method": "r²SCAN+rVV10", "program": "our DFT code", "energy_above_hull_meV_per_atom": 2, "magnetic_order": "none"}, "notes_on_the_results": {"notes": ["Aligned by the mean electrostatic potential, HSE06's valence-band top lies 0.22 eV below r²SCAN+rVV10's, and its conduction-band bottom 0.21 eV above r²SCAN+rVV10's, whose gap is 0.85 eV with the supercell's settings. These values leave out spin–orbit coupling, which narrows the ground state's gap by 0.25 eV. Unless it is said below, a deep level stays put while those edges move, so its depth changes by that edge's shift.", "With r²SCAN+rVV10, VASP also relaxed the states that are stable or nearly so in a larger supercell, of 128 atoms whose images lie 18.4 Å apart, and corrected them likewise. That changed their energies by 0.00 eV at −1. The results include those changes, while the structures and any other state's energy are the first cell's. Counting from the valence-band top, the first cell alone gave (0/−1) shallow, about 0.055 eV from the valence-band top by a hydrogen-like model.", "The level (0/−1) is shallow: no deeper state of its hole was found by a search that began in PBEsol, and a hydrogen-like model with a calculated band mass of 0.56 free-electron masses binds it by roughly 0.055 eV. No positive state was found to be stable in the gap (though the crossing (+1/−1) lies only 0.20 eV inside the valence band).", "At a charge of −1, it has 4 Te at 2.73 Å, where Hg had 4 Te at 2.83 Å.", "At a charge of +1 it or the atoms near it can rearrange, but the best such structure that was found misses being stable by 0.45 eV where it comes nearest: it has 4 Te at 2.62 to 2.78 Å, where Hg had 4 Te at 2.83 Å, and lies 0.7 Å off the site, and 2 Te atoms have moved 0.9 to 1.0 Å off their sites, and two Te have formed a bond of 2.82 Å.", "These energies put the crystal 2 meV per atom above its competing phases of other formulas, which is within the functional's error, so it is taken as level with them, which narrows the chemical potentials' range or fixes them.", "With the Fermi level less than 0.40 eV below the conduction-band bottom its energy is below zero, so it would form until it had pushed the Fermi level back.", "The remaining notes are on the crystal's structure and ground state.", "The ground state's band edges weren't searched for again with spin–orbit coupling, so its gap with that may be too wide."]}, "run_times": {"this_property": ["Our DFT code, r²SCAN single point, 2 runs (16 atoms): 5 s (16 k-points) and 16 s (4×4×4 k-mesh) on 4 vCPUs (AMD EPYC).", "Our DFT code, r²SCAN single point with band energies (16 atoms, 4×4×4 k-mesh, bands at 20 k-points): 15 s on 16 vCPUs (AMD EPYC).", "Our DFT code, r²SCAN single point with band energies, 2 runs (16 atoms, 4×4×4 k-mesh): 23 s (bands at 2 k-points) and 26 s (bands at 4 k-points) on 4 vCPUs (AMD EPYC).", "Our DFT code, HSE06 single point with band energies (16 atoms, 3×3×3 k-mesh, bands at 1 k-point): 93 s on 16 vCPUs (AMD EPYC).", "Our DFT code, r²SCAN DFPT Γ-point phonons, permittivity and Born charges with their ground state (16 atoms, 4×4×4 k-mesh, further k-points of its own for the field's response): 3.0 min on 16 vCPUs (AMD EPYC).", "pydefect, finite-size charge corrections, 10 runs: 2 to 3 s each on 4 vCPUs, summing to 25 s.", "Its runs, timed or not, include those on the perfect crystal, and any on an element, but not those behind its hull of competing phases."]}}